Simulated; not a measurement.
{"formula": "AcGaIrO6", "space_group": "P312", "property": "lattice thermal conductivity", "of": {"temperature_K": 300}, "method": {"name": "harmonic phonons by finite displacements in r²SCAN", "program": "Our DFT code for the forces and phonopy 4.13 for the interpolation, with our own scripts for the force constants and sums", "known_error": "In our tests of r²SCAN, 11 of 136 crystals with a measured structure had an imaginary mode, and in 7 crystals whose lowest mode was at 20i to 73i cm⁻¹, VASP's lay within 9 cm⁻¹ of it."}, "notes": ["Its magnetic state has less symmetry than its space group, as has any distortion that comes with it, which can split modes, and where it makes two kinds of one named point, the softer is listed.", "The vibrations are calculated without spin–orbit coupling, which can shift them with such heavy atoms.", "The remaining notes are on the crystal's structure and ground state.", "The magnetic orders were compared without spin–orbit coupling, which is strong on Ir, and can change which is lowest.", "r²SCAN can choose the wrong magnetic order, or give one to a crystal that really has none."], "caution": "Some of these results are doubtful; see the notes after them.", "values": {"conductivity_W_per_m_K": null}, "structure": {"cell": {"a": 5.181, "c": 5.366}, "sites": [["Ga", "1a", 0, 0, 0], ["Ac", "1d", "1/3", "2/3", 0.5], ["Ir", "1e", "2/3", "1/3", 0], ["O", "6l", 0.3412, 0.0471, 0.7982]], "relaxed_in": "r²SCAN", "starting_structure": "a calculated one from the Alexandria database"}, "ground_state": {"method": "r²SCAN", "program": "our DFT code", "energy_above_hull_meV_per_atom": 0, "magnetic_order": "antiferromagnetic", "kind_of_order_is_decided_in_this_method": false}, "notes_on_the_results": {"notes": ["No conductivity was calculated, since the Boltzmann equation needs every phonon to be real.", "There are imaginary modes at 2 of the 6 wavevectors that were calculated. The lowest calculated mode is 16i cm⁻¹ at L. It has 57% of its kinetic energy on Ac, 18% on Ir and 17% on O, and moves the atoms mostly perpendicular to c. O moves furthest. So the crystal would probably distort at 0 K, unless zero-point motion prevents it. Heat can make such a structure stable, which harmonic phonons can't show.", "The remaining notes are on the crystal's structure and ground state.", "The magnetic order is undecided, since the states that were compared may fill their orbitals differently.", "Without a U, the gap in r²SCAN of a compound with moments on an open d shell can be several times too narrow."]}, "run_times": {"this_property": ["Our DFT code, r²SCAN single point, 128 runs (spin-polarised): from 65 s (18 atoms, 240 k-points) to 14 min (36 atoms, 120 k-points) on 16 vCPUs, summing to 9.1 h.", "Our DFT code, PBEsol+U single point, 12 runs (18 atoms, spin-polarised): from 31 s (24 k-points, light settings) to 2.4 min (36 k-points) on 4 vCPUs (Intel Xeon), summing to 15 min.", "Our DFT code, PBEsol+U single point, 2 runs (18 atoms, spin-polarised): 30 s (192 k-points) and 63 s (150 k-points) on 16 vCPUs.", "Our DFT code, PBEsol+U search for the lowest filling of the orbitals, 2 runs (18 atoms, 12 k-points, spin-polarised, light settings): 15 to 26 s each on 4 vCPUs (Intel Xeon).", "Our DFT code, PBEsol+U relaxation (18 atoms, 72 k-points, spin-polarised, 6 steps): 2.5 min on 16 vCPUs (Intel Xeon).", "Our DFT code, PBEsol+U single point with band energies, 3 runs (18 atoms, 150 k-points, spin-polarised): from 37 s (bands at 31 k-points) to 3.3 min (bands at 176 k-points) on 16 vCPUs, summing to 4.9 min.", "Our DFT code, PBEsol+U DFPT permittivity and Born charges with their ground state (18 atoms, 150 k-points, 600-point k-mesh for the field's response in a reduced basis, spin-polarised): 14 min on 32 vCPUs (Intel Xeon).", "phonopy, phonon spectrum and thermal properties from given force constants (9 atoms): 4 s on 4 vCPUs (AMD EPYC).", "phonopy, phonon density of states from given force constants (9 atoms): 3 s on 4 vCPUs (AMD EPYC).", "Together these used 156 vCPU-hours."]}}